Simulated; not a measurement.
{"formula": "CdSe", "space_group": "P6_3mc", "property": "point defect", "of": {"defect": "F on Se's site"}, "method": {"name": "DD-RSH-CAM supercell at one k-point, with the atoms relaxed from where r²SCAN+rVV10 left them after a search in PBEsol, and corrected for its size, with r²SCAN+rVV10's changes of energy in a larger supercell of 96 atoms", "program": "VASP 6.6.1, with our DFT code for the band gap and the permittivities, and pydefect 0.10.1 for the correction", "known_error": "Seventeen donors' levels were 0.19 eV from measured ones on average, but the six deeper than 0.1 eV were 0.4 off and the worst 1.7; those tests had no larger supercell and no relaxation in the hybrid."}, "notes": ["Charges from +1 to −1 were calculated, in a supercell of 48 atoms whose images lie 11.1 Å apart. There, at one mean-value k-point, away from Γ, VASP relaxed ten defect structures with PBEsol, and then, with r²SCAN+rVV10, the best at each charge that the defect held. A relaxation stops, often at its first step in the second functional, once it is predicted to gain under 4 meV more in the first or 8 meV in the second, and that gain is counted. One that runs out of steps may have up to 50 meV left. The size correction (after Kumagai and Oba) uses a static permittivity of 9.4 to 9.9 by axis.", "A DX centre isn't ruled out, since the search has missed that deep state of charge −1 in other such donors. Only the nearest neighbours are listed, so longer bonds may be left out.", "A shallow level's depth isn't the hybrid's own, since the model takes its mass and permittivity from the study in r²SCAN."], "caution": "The crystal's structure or ground state is in some doubt; see the notes after the results.", "structure": {"cell": {"a": 4.317, "c": 7.042}, "sites": [["Cd", "2b", "1/3", "2/3", 0], ["Se", "2b", "1/3", "2/3", 0.3757]], "relaxed_in": "r²SCAN+rVV10", "starting_structure": "a measured one from the Crystallography Open Database"}, "values": {"host_band_gap_eV": 2.1, "stable_charges": [1, 0], "transition_levels": [{"charges": "+1/0", "above_valence_band_eV": 2.09, "below_conduction_band_eV": 0.02, "kind": "shallow donor"}]}, "ground_state": {"method": "r²SCAN+rVV10", "program": "our DFT code", "energy_above_hull_meV_per_atom": 0, "magnetic_order": "none"}, "notes_on_the_results": {"notes": ["VASP then relaxed the perfect cell and three of the defect's structures in DD-RSH-CAM, on the same lattice but without dispersion forces. The perfect cell's atoms hardly moved. The valence-band top is the perfect cell's highest level, moved by r²SCAN's step from its k-point to the true top, and the gap of 2.1 eV is DD-RSH-CAM's by our DFT code. DD-RSH-CAM's share of exact exchange falls from 100% at short range to 16% at long range, which is the inverse of the crystal's electronic permittivity, and is half way between at 0.4 Å.", "With r²SCAN+rVV10, VASP also relaxed the states that are stable or nearly so in a larger supercell, of 96 atoms whose images lie 14.1 Å apart, and corrected them likewise. That changed their energies by −0.01 eV at +1 and −0.04 eV at −1. DD-RSH-CAM wasn't run in that cell, and its energies at those charges are given the same changes.", "As the Fermi level rises through the gap, the defect's charge goes from +1 to 0. (+1/0) is shallow: no deeper state of its electron was found, and a hydrogen-like model with a calculated band mass of 0.11 free-electron masses binds it by roughly 0.017 eV. No negative state was found to be stable in the gap (though the crossing (+1/−1) lies only 0.09 eV inside the conduction band).", "Counting from the valence-band top, the study from r²SCAN+rVV10's energies, in HSE06's gap of 1.6 eV, has (+1/0) shallow, about 0.017 eV from the conduction-band bottom by a hydrogen-like model.", "At a charge of +1, it has 3 Cd at 2.35 to 2.40 Å, where Se had 4 Cd at 2.64 Å, and lies 0.6 Å off the site.", "At a charge of −1 it can rearrange, but the best such structure that was found misses being stable by 0.19 eV where it comes nearest: it has 3 Cd at 2.20 to 2.77 Å, where Se had 4 Cd at 2.64 Å, and lies 1.1 Å off the site, and 2 Cd atoms have moved 0.7 to 0.8 Å towards the defect's site.", "The defect's own relaxation in DD-RSH-CAM gained 0.01 eV at +1, 0.00 eV at 0 and 0.02 eV at −1.", "The remaining notes are on the crystal's structure and ground state.", "At its size, the gap in r²SCAN+rVV10 is typically 20 to 40% too narrow, by our tests, and can be under half the real one."]}, "run_times": {"this_property": ["Our DFT code, r²SCAN DFPT permittivity and Born charges with their ground state (4 atoms, 245 k-points, 700-point k-mesh for the density and further k-points of its own for the field's response): 73 s on 4 vCPUs (AMD EPYC).", "Our DFT code, RPA@r²SCAN dielectric matrix at one q-point with its ground state (4 atoms, 2×2×2 k-mesh, 1,020 empty bands, 150 eV screening cutoff): 9 s on 16 vCPUs (AMD EPYC).", "Our DFT code, DD-RSH-CAM single point (4 atoms, 196 k-points): 21 s on 16 vCPUs (AMD EPYC).", "Our DFT code, r²SCAN single point, 2 runs (4 atoms): 6 s (108 k-points) and 7 s (486 k-points) on 4 vCPUs (AMD EPYC).", "Our DFT code, r²SCAN single point with band energies, 3 runs (4 atoms): from 5 s (108 k-points, bands at 3 k-points) to 8 s (108 k-points, bands at 64 k-points) on 4 vCPUs (AMD EPYC), summing to 20 s.", "Our DFT code, HSE06 single point (4 atoms, 196 k-points): 13 s on 16 vCPUs (AMD EPYC).", "Our DFT code, r²SCAN DFPT Γ-point phonons, permittivity and Born charges with their ground state (4 atoms, 245 k-points, 700-point k-mesh for the density and further k-points of its own for the field's response): 83 s on 4 vCPUs (AMD EPYC).", "pydefect, finite-size charge corrections, 13 runs: 2 to 3 s each on 4 vCPUs, summing to 31 s.", "Its runs, timed or not, include those on the perfect crystal, and the semilocal search for the defect's structures."]}}